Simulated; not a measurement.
{"formula": "AsTe2", "space_group": "C2/m", "property": "one free layer's structure and bands, and the energy to peel it off the crystal", "method": {"name": "r²SCAN+rVV10, with HSE06 for the gap that is marked so", "program": "dft", "known_error": "In our tests its exfoliation energies lay within the wide scatter of measurements for three crystals and 35% under the one measurement for a fourth, the gaps of 11 monolayers were on average a fifth narrower than tunnelling spectra give on a substrate (which itself narrows them), and the ionisation energies of three dichalcogenides were within 0.15 eV of the usual values on a substrate, so that with the narrow gaps their affinities came out 0.4 to 0.6 eV too large, while wide-gap BN's ionisation energy was 1.5 eV too small. Those tests were all without HSE06."}, "notes": ["Those differ slightly, which adds to the error of any difference between the runs, and can by itself fail a check.", "Energies are for each Å² that the layer has in the crystal.", "Here k is in the reciprocal vectors of the layer's cell.", "The layer's other figures leave out spin–orbit coupling.", "The layer was relaxed with about 14 Å of vacuum between its images, keeping its symmetry, and wasn't tested for distortions or unstable vibrations. Its cell is converged to about 0.3% by its stress, with any steps made between relaxations in fixed cells.", "The space group and the ground state are the bulk crystal's, as are the sizes of the errors in the later notes, though their warnings about the method hold for the layer too."], "caution": "Some of these results are doubtful; see the notes after them.", "structure": {"free_layer": {"layer_group_in_its_standard_setting": "c2/m11", "cell": {"a": 4.147, "b": 8.23, "gamma": 104.59}, "columns": ["element", "x", "y", "height_Å"], "atoms": [["As", 0.8511, 0.7022, -0.223], ["As", 0.1489, 0.2978, 0.223], ["Te", 0.2572, 0.5143, -1.691], ["Te", 0.5516, 0.1032, -1.098], ["Te", 0.4484, 0.8968, 1.098], ["Te", 0.7428, 0.4857, 1.691]], "relaxed_in": "r²SCAN+rVV10"}, "bulk_crystal": {"cell": {"a": 15.045, "b": 4.037, "c": 5.909, "beta": 100}, "sites": [["As", "4i", 0.1812, 0, 0.2433], ["Te", "4i", 0.1803, 0, 0.705], ["Te", "4i", 0.4623, 0, 0.7715]], "relaxed_in": "r²SCAN+rVV10", "starting_structure": "a calculated one from the Alexandria database"}}, "values": {"exfoliation_energy_meV_per_Å2": 19.4, "exfoliation_energy_meV_per_atom": 114, "exfoliation_energy_without_relaxing_the_layer_meV_per_Å2": 30.9, "layer_band_gap_eV": 0.61, "layer_gap_is_direct": false, "layer_least_direct_gap_eV": 1.18, "layer_valence_top_at": "a point near k = (0.19, 0.41)", "layer_conduction_bottom_at": "k = (0, 0.5)", "layer_band_gap_hse06_eV": 0.93, "layer_band_gap_with_spin_orbit_eV": 0.51, "layer_ionisation_energy_eV": 4.75, "layer_electron_affinity_eV": 4.14, "layer_magnetic_order": "none", "layer_thickness_between_outermost_nuclei_Å": 3.38, "layer_strain_when_freed_percent": {"least": -8.7, "greatest": 2.7}, "layer_spacing_in_the_crystal_Å": 5.02, "shortest_contact_between_layers_Å": 3.18}, "ground_state": {"method": "r²SCAN+rVV10", "program": "dft", "energy_above_hull_meV_per_atom": 58, "magnetic_order": "none"}, "notes_on_the_results": {"notes": ["Where the edges lie is less sure than the gap, since other valleys may come close.", "In HSE06, by the DFT code, at the same positions and without spin–orbit coupling, the layer's gap is 0.93 eV, indirect by 0.57 eV. The crystal's gap in HSE06 is zero.", "In the DFT code's r²SCAN+rVV10, the layer's gap is 0.51 eV with spin–orbit coupling and 0.61 eV without.", "The shortest contact between the crystal's layers is As–Te, which may be partly a chemical bond, unlike those in the van der Waals crystals of our tests.", "The remaining notes are on the crystal's structure and ground state.", "Another structure of this formula, one built by analogy with a form of AsS₂, in space group P2_1, whose strongest bonds, judged by their lengths, form chains, lies 10 meV per atom below the crystal."]}, "run_times": {"this_property": ["r²SCAN+rVV10 single point, 16 runs (6 atoms, 1,274 k-points): 26 to 45 s each on 16 vCPUs (AMD EPYC), summing to 8.7 min.", "r²SCAN+rVV10 single point, 3 runs (6 atoms, cell with vacuum): from 10 s (24 k-points) to 36 s (98 k-points) on 4 vCPUs (AMD EPYC), summing to 60 s.", "r²SCAN+rVV10 relaxation in a fixed cell, 8 runs (6 atoms, 98 k-points, cell with vacuum): from 17 s to 34 s (both of those: 6 steps) on 16 vCPUs (AMD EPYC), summing to 3.0 min.", "r²SCAN+rVV10 single point with band energies, 4 runs (6 atoms, 32 k-points, cell with vacuum): from 10 s (bands at 42 k-points) to 17 s (bands at 98 k-points) on 16 vCPUs (AMD EPYC), summing to 54 s.", "r²SCAN+rVV10 single point with band energies, 2 runs (6 atoms, 32 k-points, bands at 11 k-points, cell with vacuum): 15 to 17 s each on 4 vCPUs (AMD EPYC).", "HSE06 single point with band energies (6 atoms, 24 k-points, bands at 4 k-points, cell with vacuum): 23 s on 32 vCPUs (AMD EPYC).", "HSE06 single point with band energies (6 atoms, 100 k-points, bands at 12 k-points): 2.5 min on 16 vCPUs (AMD EPYC).", "r²SCAN+rVV10+SOC single point with band energies (6 atoms, 24 k-points, bands at 12 k-points, cell with vacuum): 13 s on 16 vCPUs (AMD EPYC).", "Together these used 4.4 vCPU-hours."]}}